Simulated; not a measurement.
{"formula": "Cr4Mn5Al", "space_group": "P4/mmm", "property": "orbital make-up of the electronic states", "method": {"name": "r²SCAN, with Löwdin's projections of the states", "program": "our DFT code", "known_error": "In our tests on 61 crystals, our DFT code and VASP agreed within 0.05 eV on a centre and 1 point on a share nine times in ten, but another choice of orbitals often changes a share by 10 to 60% of itself, and typically moves a centre by 0.1 eV, or by 0.3 for an early metal's d and 0.7 for a metal's p."}, "notes": ["Our DFT code projects the states on free atoms' orbitals, made orthogonal by Löwdin's method, and our own script averages over energy, so counts and shares are approximate.", "A shell's centre is the mean energy of the middle 80% of its filled states, over all its element's atoms, and its marks are the means around their 10% and 90% points. Its count includes its share of the bonds, so a formally empty shell has one too.", "Energies are from the Fermi level, and states are counted down to −12 eV, or −17 for Cr 3d and Al 3p. A shell may have gaps between its marks, so its centre is a mean and needn't be a level. Weight in a distant band can pull a mark far out, and the centre too.", "Densities of states are of both spins, and are converged to about 5%, except beside narrow peaks and in dips. Those at the Fermi level are averaged over about 0.1 eV, so beside a steep edge they take in its tail.", "The rest of the states lies in shells that aren't named, such as most elements' outer s, or in no orbital, as between the atoms. Most metals' empty p shells aren't projected on, so their neighbours' counts and shares take in part of that weight.", "The remaining notes are on the crystal's structure and ground state.", "r²SCAN puts the magnetic metals Cr, Fe and Co too low in energy beside many of their compounds, so one that has been made can seem unstable, most of all where that element is among its competing phases.", "r²SCAN can give a metal moments that are too large, or that the real one lacks, and can choose the wrong order.", "r²SCAN's large moments on Cr or Mn made several metals' volumes over 5% too large in our tests."], "values": {"filled_shells": {"Cr 3d": {"electrons_per_atom": 5.1, "centre_eV": -2.75, "lower_mark_eV": -4.3, "upper_mark_eV": -1.1}, "Mn 3d": {"electrons_per_atom": 5.5, "centre_eV": -3.6, "lower_mark_eV": -4.8, "upper_mark_eV": -1.9}, "Al 3p": {"electrons_per_atom": 2.7, "centre_eV": -3.8, "lower_mark_eV": -7.3, "upper_mark_eV": -1.1}}, "states_at_the_fermi_level_per_eV_per_atom": 0.61, "mean_states_per_eV_per_atom_in_ranges_from_the_fermi_level": {"−1.5 to 0 eV": 0.42, "−0.3 to 0 eV": 0.5, "0 to 0.3 eV": 0.81, "0 to 1.5 eV": 1.39}, "shares_at_the_fermi_level_percent": {"Cr 3d": 53, "Mn 3d": 25, "Al 3p": 3, "the rest": 19}, "states_at_the_fermi_level_per_eV_per_atom_of_its_element": {"Cr 3d": 0.8, "Mn 3d": 0.31, "Al 3p": 0.2}}, "structure": {"cell": {"a": 3.06, "c": 15.161}, "sites": [["Cr", "2g", 0, 0, 0.1003], ["Cr", "2g", 0, 0, 0.3013], ["Mn", "1c", 0.5, 0.5, 0], ["Mn", "2h", 0.5, 0.5, 0.2015], ["Mn", "2h", 0.5, 0.5, 0.3965], ["Al", "1b", 0, 0, 0.5]], "relaxed_in": "r²SCAN", "starting_structure": "a calculated one from the Alexandria database"}, "ground_state": {"method": "r²SCAN", "program": "our DFT code", "energy_above_hull_meV_per_atom": 34, "magnetic_order": "ferrimagnetic"}, "notes_on_the_results": {"notes": ["Within 1.5 eV of the Fermi level the density of states, per eV and atom and averaged over about 0.1 eV, is highest (1.80) at +1.25 eV. Within 1.5 eV of the Fermi level it is lowest (0.32) at −0.65 eV."]}, "run_times": {"this_property": ["Our DFT code, r²SCAN single point with density of states (10 atoms, 432 k-points, 2,205-point k-mesh for the density of states, spin-polarised): 23 s on 16 vCPUs (AMD EPYC)."]}}